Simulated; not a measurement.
{"material": "I4/mcm Ta₂Si(101) on Cmcm NiB(111)", "family": "joints between two conductors", "design": {"substrate": "NiB", "film": "Ta2Si", "fit": 1}, "method": "One abrupt interface between two stoichiometric slabs in vacuum, at 0 K, with the film strained to the substrate. Indices are on the axes of each space group's standard setting. Each crystal was relaxed beforehand in r²SCAN+rVV10 in VASP. The learned potential PET-MAD ranked its faces and endings, and with D3 chose the arrangement, and but for magnetic metals and some other magnets set the film's thinning and inner displacements and each slab's far face, which DFT holds as they are. r²SCAN+rVV10 in our DFT code (PAW, 480 eV, dipole correction) relaxed up to 6 Å on each side of the interface, and the same atoms of each slab alone, for up to three pairs of endings. The values are those of the pair with the highest work of separation less the cost of its two cuts, which is the potential's less what the bare slabs gain in DFT.", "check_against_measurements": {"summary": "The works were compared with published values for 30 pairs. The 6 pairs of solid elements, whose values rest on estimated surface energies, were 0.27 J/m² off (root mean square), but the 24 of a metal on a carbide, nitride or boride, mostly measured as liquid drops and then raised by 28% (the median by which the solid metals' calculated surface energies exceed their liquids' measured surface tensions), were 1.3 J/m² too high on average, and their differences hardly beat predicting none (1.15 against 1.26 J/m²). The work functions of 41 faces, nearly all of elements, were 0.31 eV off, and 0.11 eV too low on average. Works between other compounds, and the distance, are unchecked. About a fifth of the library was added after this comparison: most of its magnets, ordered alloys and semimetals, every crystal of over 24 atoms, and those with Pr, Nd or a noble gas.", "properties": {"work of separation": {"bar": "missed, with an error in a change of 1.18 J/m², against a bar of 0.45 and 1.44 for predicting no change", "least_change_taken_as_resolved": "1.45 J/m²"}, "contact potential": {"bar": "missed, with an error in a change of 0.41 eV, against a bar of 0.30 and 0.82 for predicting no change", "least_change_taken_as_resolved": "0.45 eV"}}}, "warnings": ["Nothing tests how far the two crystals would react in time, or whether this interface could be grown. Other faces, endings or oxygen contents can give very different values."], "caution": "Some of these results are doubtful; see the notes after them.", "substrate": {"formula": "NiB", "space_group": "Cmcm", "lattice_lengths_A": [2.908, 7.304, 2.959], "face": "(111)", "cells_in_the_ending": 1, "outer_planes_before_relaxing": "NiB, NiB at 0.6 Å, NiB at 2.1 Å, NiB at 2.6 Å", "on_the_relaxed_bare_face": "each element's outermost atom lies at a depth of 0.0 Å for B and 0.2 Å for Ni", "bare_work_function_eV": 5.35}, "film": {"formula": "Ta2Si", "space_group": "I4/mcm", "lattice_lengths_A": [6.152, 6.152, 5.042], "face": "(101)", "cells_in_the_ending": 1, "outer_planes_before_relaxing": "Ta, Si at 0.3 Å, Ta at 0.7 Å, Ta at 1.9 Å", "on_the_relaxed_bare_face": "each element's outermost atom lies at a depth of 0.0 Å for Si and 0.1 Å for Ta", "note": "The lattice lengths are the unstrained crystal's, and the bare levels the strained film's.", "bare_work_function_eV": 4.04}, "fit": "2 cells of Ta₂Si(101) on 3 of NiB(111), with [1-1-1] along [11-2], in 47.2 Å² and 108 atoms; the film is strained by +1.0% and −4.4% in the plane and +1.5% along its normal", "values": {"work_of_separation_J_per_m2": 4.28, "shortest_distance_across_A": 2.05, "contact_potential_eV": -1.31}, "standard_errors": {}, "definitions": {"work_of_separation_J_per_m2": "The energy to part the interface into two relaxed slabs, with the film still strained.", "shortest_distance_across_A": "The shortest distance between an atom of the substrate and one of the film.", "contact_potential_eV": "The film's work function less the substrate's, on the bare faces that join."}, "search": ["the learned potential PET-MAD, with D3's dispersion, relaxed 32 placings, and has a work of separation of 4.61 J/m² for this one", "NiB ends, before relaxing and in one cell of its face, in NiB, NiB at 0.6 Å, NiB at 2.1 Å, NiB at 2.6 Å", "Ta₂Si ends, before relaxing and in one cell of its face, in Ta, Si at 0.3 Å, Ta at 0.7 Å, Ta at 1.9 Å"], "other_endings": [], "bonding": "shortest distance across 2.05 Å (Si–B, the film's atom first); contacts within 1.17 times their covalent radii and 0.7 Å of both atoms' shortest: Si–B 4.2 per nm² at 2.05–2.07 Å, Ta–B 31.7 per nm² at 2.29–2.77 Å, Ta–Ni 19.0 per nm² at 2.31–2.98 Å, Si–Ni 8.5 per nm² at 2.44–2.68 Å", "structure": {"cell_A": [[-2.855, 4.007, 0.0], [-8.937, -4.007, 0.0], [0.0, 0.0, 35.84]], "symbols": "B Ni Ni B B Ni Ni B B Ni Ni B B Ni Ni B B Ni Ni B B Ni Ni B B Ni Ni B B Ni Ni B B Ni Ni B B Ni Ni B B Ni Ni B B Ni Ni B B Ni Ni B B Ni Ni B B Ni Ni B B Ni Ni B B Ni Ni B B Ni Ni B Ta Si Ta Ta Si Ta Ta Si Ta Ta Si Ta Ta Si Ta Ta Si Ta Ta Si Ta Ta Si Ta Ta Si Ta Ta Si Ta Ta Si Ta Ta Si Ta", "substrate_atoms": 72, "positions_from_the_learned_potential_A": [[-7.12, 1.62, 6.72], [-3.12, 3.68, 6.9], [-5.1, 2.09, 7.2], [-6.15, 0.25, 7.16], [-3.13, -0.58, 8.6], [-7.06, 1.53, 8.84], [-1.18, -0.07, 9.24], [-5.07, 2.07, 9.35], [-6.0, 1.22, 10.63], [-3.14, -0.65, 10.77], [-4.01, 1.73, 11.19], [-1.15, -0.13, 11.35], [-4.93, 3.04, 12.62], [-6.0, 1.18, 12.78], [-4.03, -0.43, 13.2], [-4.02, 1.69, 13.36], [-4.94, 0.87, 14.7], [-4.95, 3.0, 14.71], [-6.88, 1.44, 15.14], [-4.1, -0.52, 15.49], [-3.88, 2.78, 17.13], [-4.94, 0.99, 16.8], [-2.78, -0.12, 16.86], [-7.41, 1.21, 18.29], [-3.19, 1.62, 6.72], [-8.13, -0.32, 6.9], [-10.1, -1.92, 7.2], [-2.22, 0.25, 7.16], [-11.0, -0.58, 8.6], [-3.13, 1.53, 8.84], [-9.04, -0.07, 9.24], [-10.08, -1.94, 9.35], [-2.07, 1.22, 10.63], [-11.0, -0.65, 10.77], [-9.02, -2.27, 11.19], [-9.01, -0.13, 11.35], [-9.94, -0.97, 12.62], [-2.07, 1.18, 12.78], [-2.95, 3.55, 13.22], [-9.02, -2.34, 13.34], [-1.03, 0.84, 14.68], [-9.86, -1.02, 14.71], [-2.95, 1.49, 15.12], [-2.98, 3.47, 15.4], [-8.71, -1.32, 16.52], [-0.7, 0.88, 16.78], [-10.74, -0.9, 16.98], [-1.69, 1.37, 18.48], [-8.2, -2.39, 6.72], [-4.2, -0.32, 6.9], [-6.17, -1.92, 7.2], [-10.08, 0.25, 7.16], [-7.06, -0.58, 8.6], [-8.13, -2.48, 8.84], [-5.11, -0.07, 9.24], [-6.14, -1.94, 9.35], [-7.08, -2.78, 10.63], [-7.07, -0.65, 10.77], [-5.09, -2.27, 11.19], [-5.08, -0.13, 11.35], [-6.01, -0.97, 12.62], [-7.08, -2.83, 12.78], [-7.94, -0.45, 13.16], [-7.92, 1.7, 13.33], [-8.83, 0.86, 14.6], [-5.97, -0.99, 14.69], [-7.88, -2.65, 15.13], [-7.84, -0.46, 15.27], [-4.67, -1.36, 17.11], [-8.73, 0.79, 16.72], [-6.74, -0.84, 17.05], [-7.78, -2.75, 17.31], [-1.77, 0.03, 29.03], [-6.87, -2.49, 29.12], [-10.63, -0.95, 28.51], [-8.81, -2.55, 27.28], [-3.69, 3.0, 26.92], [-8.74, 0.6, 26.63], [-10.61, -0.98, 25.34], [-0.83, 0.59, 24.99], [-7.69, -1.84, 24.65], [-8.74, 0.59, 23.36], [-9.71, -1.83, 23.02], [-2.79, 3.75, 22.67], [-7.69, -1.83, 21.39], [-9.73, -0.26, 21.04], [-1.76, 1.3, 20.75], [-2.76, 3.8, 19.26], [-6.69, -2.63, 19.06], [-8.76, -1.13, 18.78], [-7.67, 0.03, 29.03], [-3.83, 1.52, 29.12], [-4.74, -0.95, 28.51], [-5.77, 1.45, 27.28], [-6.73, -1.0, 26.92], [-2.84, 0.6, 26.63], [-4.71, -0.98, 25.34], [-6.72, 0.59, 24.99], [-4.65, 2.17, 24.65], [-2.84, 0.59, 23.37], [-6.66, 2.16, 23.02], [-5.82, -0.27, 22.68], [-4.6, 2.14, 21.38], [-3.8, -0.29, 21.09], [-7.63, 1.27, 20.76], [-5.72, -0.22, 19.35], [-3.7, 1.33, 18.89], [-2.91, -1.23, 18.87]], "relaxed_positions_A": [[-7.12, 1.62, 6.72], [-3.12, 3.68, 6.9], [-5.1, 2.09, 7.2], [-6.15, 0.25, 7.16], [-3.13, -0.58, 8.6], [-7.06, 1.53, 8.84], [-1.18, -0.07, 9.24], [-5.07, 2.07, 9.35], [-6.0, 1.22, 10.63], [-3.14, -0.65, 10.77], [-4.01, 1.73, 11.19], [-1.15, -0.13, 11.35], [-4.93, 3.04, 12.62], [-6.0, 1.18, 12.78], [-4.03, -0.44, 13.22], [-4.02, 1.69, 13.37], [-4.94, 0.88, 14.71], [-4.95, 3.01, 14.74], [-6.88, 1.44, 15.16], [-4.1, -0.5, 15.5], [-3.91, 2.79, 17.08], [-4.96, 1.0, 16.82], [-2.81, -0.13, 16.9], [-7.36, 1.16, 18.26], [-3.19, 1.62, 6.72], [-8.13, -0.32, 6.9], [-10.1, -1.92, 7.2], [-2.22, 0.25, 7.16], [-11.0, -0.58, 8.6], [-3.13, 1.53, 8.84], [-9.04, -0.07, 9.24], [-10.08, -1.94, 9.35], [-2.07, 1.22, 10.63], [-11.0, -0.65, 10.77], [-9.02, -2.27, 11.19], [-9.01, -0.13, 11.35], [-9.94, -0.97, 12.62], [-2.07, 1.18, 12.78], [-2.94, 3.55, 13.21], [-9.02, -2.33, 13.35], [-1.03, 0.84, 14.68], [-9.88, -1.02, 14.72], [-2.96, 1.48, 15.15], [-2.98, 3.49, 15.4], [-8.74, -1.31, 16.55], [-0.76, 0.88, 16.82], [-10.77, -0.89, 17.0], [-1.71, 1.39, 18.53], [-8.2, -2.39, 6.72], [-4.2, -0.32, 6.9], [-6.17, -1.92, 7.2], [-10.08, 0.25, 7.16], [-7.06, -0.58, 8.6], [-8.13, -2.48, 8.84], [-5.11, -0.07, 9.24], [-6.14, -1.94, 9.35], [-7.08, -2.78, 10.63], [-7.07, -0.65, 10.77], [-5.09, -2.27, 11.19], [-5.08, -0.13, 11.35], [-6.01, -0.97, 12.62], [-7.08, -2.83, 12.78], [-7.94, -0.45, 13.16], [-7.92, 1.71, 13.34], [-8.84, 0.86, 14.61], [-5.98, -0.99, 14.74], [-7.9, -2.66, 15.15], [-7.86, -0.46, 15.31], [-4.67, -1.36, 17.13], [-8.78, 0.82, 16.76], [-6.77, -0.78, 17.1], [-7.83, -2.73, 17.34], [-1.78, -0.02, 29.13], [-6.87, -2.54, 29.22], [-10.64, -1.0, 28.61], [-8.82, -2.6, 27.37], [-3.7, 2.95, 27.02], [-8.74, 0.56, 26.73], [-10.61, -1.03, 25.44], [-0.83, 0.54, 25.09], [-7.7, -1.88, 24.75], [-8.72, 0.54, 23.41], [-9.72, -1.85, 23.09], [-2.77, 3.75, 22.77], [-7.72, -1.82, 21.43], [-9.75, -0.24, 21.08], [-1.79, 1.33, 20.82], [-2.77, 3.8, 19.29], [-6.69, -2.61, 19.07], [-8.78, -1.11, 18.82], [-7.67, -0.02, 29.13], [-3.83, 1.47, 29.22], [-4.74, -1.0, 28.61], [-5.77, 1.4, 27.37], [-6.74, -1.05, 27.02], [-2.84, 0.56, 26.73], [-4.72, -1.03, 25.44], [-6.73, 0.54, 25.09], [-4.66, 2.12, 24.75], [-2.81, 0.54, 23.44], [-6.65, 2.14, 23.1], [-5.8, -0.29, 22.77], [-4.63, 2.15, 21.42], [-3.8, -0.27, 21.16], [-7.65, 1.3, 20.82], [-5.72, -0.21, 19.43], [-3.72, 1.34, 18.9], [-2.94, -1.22, 18.92]], "largest_force_eV_per_A": 0.068}, "notes_on_the_results": {"warnings": ["The joined cell has rearranged, moving an atom of B in NiB by 1.7 Å, and another search could end elsewhere.", "The crystals have begun to react or mix, and the values include that. These atoms have lost at least half of their shortest bonds to their own crystal, and are bonded to the other: 1 B of NiB (from B to Ta) and 1 B of NiB (from B to Si)."]}, "run_times": ["structure search with the learned potential PET-MAD and D3 (108 atoms): 233 s on 16 vCPUs (AMD EPYC).", "r²SCAN+rVV10 relaxation of a slab in our DFT code, 3 runs (36 to 108 atoms): 53 to 220 s each on 16 vCPUs (Intel Xeon).", "r²SCAN+rVV10 single point of a slab in our DFT code, 3 runs (36 to 108 atoms): 37 to 410 s each on 16 vCPUs (Intel Xeon)."]}